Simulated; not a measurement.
{"formula": "MgCoCm2O6", "space_group": "P2_1/c", "property": "effective masses", "method": {"name": "r²SCAN+U without spin–orbit coupling or phonons, as the bare bands' conductivity masses, averaged over each edge's carriers at 300 K", "program": "The DFT code and BoltzTraP2 26.3.1"}, "notes": ["A carrier's mass is the harmonic mean over directions.", "The distance to the next band is the least at one k-point, among the states within 0.1 eV of the edge.", "The moments are held in their order, which a real crystal may have lost at 300 K. Another order, even of nearly the same energy, can halve or double a heavy mass.", "These masses can depend strongly on the U, and with the same U two codes differed by a quarter in one of our tests. Real carriers in such a crystal may hop as small polarons, which are left out.", "In reality an actinide's 5f bands are much changed by spin–orbit coupling and by correlation, which are left out, so the figures for any edge that is made of them are only a rough guide.", "Coordinates of k are in the reciprocal axes of the conventional cell.", "The remaining notes are on the crystal's structure and ground state.", "Nearly all the compounds of Cm from which the hull is built are copies of like elements' compounds, so a missing competing phase is likelier than usual.", "In our tests on oxides, the gap in r²SCAN with a U missed measured ones by 0.5 eV on average, and was about as often too wide as too narrow.", "With spin–orbit coupling a gap in r²SCAN+U is usually too narrow, so it needn't be nearer the real one than the gap without.", "r²SCAN+U can choose the wrong magnetic order, or give one to a crystal that really has none."], "caution": "Some of these results are doubtful; see the notes after them.", "structure": {"cell": {"a": 5.371, "b": 5.479, "c": 9.315, "beta": 125.04}, "sites": [["Mg", "2a", 0, 0, 0], ["Co", "2d", 0.5, 0, 0.5], ["Cm", "4e", 0.2622, 0.049, 0.7499], ["O", "4e", 0.1782, 0.0204, 0.2607], ["O", "4e", 0.2644, 0.7008, 0.0429], ["O", "4e", 0.3458, 0.2211, 0.0451]], "relaxed_in": "r²SCAN+U (U = 2.3 eV on Co)", "starting_structure": "a guess, made by putting other elements into another crystal's structure, with its cell estimated from like compounds, by learned potentials and a fit to DFT's volumes"}, "values": {"electron_mass_mₑ": 11, "electron_masses_by_direction_mₑ": {"along b": 7.1, "at 13° from the normal to the bc plane": 8.9, "at 13° from c": 39}, "electron_density_of_states_mass_mₑ": 7.7, "effective_density_of_conduction_states_at_300_K_per_cm3": 5.4e+20, "conduction_bottom_at": "zone-boundary point k = (0.5, 0.5, −0.5)", "distance_to_the_next_conduction_band_of_its_spin_eV": 0.18, "hole_mass_mₑ": 7.8, "hole_masses_by_direction_mₑ": {"at 23° from [101]": 6.8, "at 12° from [10−1]": 8.2, "along b": 8.6}, "hole_density_of_states_mass_mₑ": 9.4, "effective_density_of_valence_states_at_300_K_per_cm3": 7.3e+20, "valence_top_at": "zone-boundary point k = (0.5, 0, −0.5)", "distance_to_the_next_valence_band_of_its_spin_eV": 0.0}, "ground_state": {"method": "r²SCAN+U", "program": "dft", "energy_above_hull_meV_per_atom": 34, "magnetic_order": "antiferromagnetic", "kind_of_order_is_decided_in_this_method": false}, "notes_on_the_results": {"notes": ["The gap of these bands, 1.18 eV, is well under HSE06's, 2.55, so their edges may be other states than the real ones, or have other shapes.", "The remaining notes are on the crystal's structure and ground state.", "The magnetic order is undecided, since the lowest states are too close to rank with confidence."], "on_the_method": {"known_error": "We have no test on magnets or on bands as narrow as its electrons' and holes', whose masses depend strongly on the functional and the U, and whose real carriers often hop as small polarons."}}, "run_times": {"this_property": ["r²SCAN+U single point with band energies, 5 runs (20 atoms, 200 k-points, spin-polarised): from 99 s (bands at 7 k-points) to 3.9 min (bands at 320 k-points) on 16 vCPUs (Intel Xeon), summing to 14 min.", "BoltzTraP2, band interpolation and Boltzmann transport (20 atoms, 20 bands, 388 irreducible k-points): 11 s on 4 vCPUs (Intel Xeon).", "Together these used 3.7 vCPU-hours."]}}